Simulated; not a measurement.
{"formula": "FeSi64", "space_group": "P-43m", "property": "band gap and magnetic moments under pressure", "method": {"name": "r²SCAN, from cells of slightly less and more volume with the shape and atoms relaxed, at 0 K", "program": "dft", "known_error": "In our tests of r²SCAN on nine mostly stiff crystals without moments, the gap's dE/d ln V was on average 1.0 eV from the measured one and its dE/dP 7 meV per GPa, though a soft crystal's error per GPa can be many times that, and those tests say nothing of a magnet's slopes."}, "notes": ["The remaining notes are on the crystal's structure and ground state.", "r²SCAN puts the magnetic metals Cr, Fe and Co too low in energy beside many of their compounds, so one that has been made can seem unstable, most of all where that element is among its competing phases.", "In an intermetallic compound, boride, carbide or silicide of a transition metal, the gap in r²SCAN can be too wide as well as too narrow.", "r²SCAN can choose the wrong magnetic order, or give one to a crystal that really has none."], "caution": "Some of these results are doubtful; see the notes after them.", "values": {"gap_slope_with_pressure_meV_per_GPa": null, "gap_slope_with_log_volume_eV": null, "least_direct_gap_slope_with_log_volume_eV": null, "log_moment_slope_with_log_volume": null, "hydrostatic_bulk_modulus_GPa": 97.6}, "structure": {"cell": {"a": 10.889}, "sites": [["Fe", "1a", 0, 0, 0], ["Si", "4e", 0.1267, 0.1267, 0.1267], ["Si", "4e", 0.2511, 0.2511, 0.2511], ["Si", "4e", 0.6249, 0.6249, 0.6249], ["Si", "4e", 0.7498, 0.7498, 0.7498], ["Si", "6f", 0.2505, 0, 0], ["Si", "6g", 0.25, 0.5, 0.5], ["Si", "12h", 0.2496, 0.5, 0], ["Si", "12i", 0.1252, 0.1252, 0.6255], ["Si", "12i", 0.3752, 0.3752, 0.1245]], "relaxed_in": "r²SCAN", "starting_structure": "a calculated one from the Open Quantum Materials Database"}, "ground_state": {"method": "r²SCAN", "program": "dft", "energy_above_hull_meV_per_atom": 37, "band_gap_eV": 0.49, "magnetic_order": "antiferromagnetic"}, "notes_on_the_results": {"notes": ["With 2% less and more volume (steps of 0.02 in ln V), and the shape and atoms relaxed, in the same magnetic order, the pressure changes by +2.03 and −1.87 GPa, which is a bulk modulus of 97.6 GPa.", "The r²SCAN gap changes by −5 meV when squeezed and by −7 meV when stretched. Those make no single slope, as the bottom of the conduction bands moves to another k-point when squeezed. The squeezed side alone gives a dE/d ln V of 0.27 eV and the stretched side −0.34, and neither counts as a result.", "The least direct gap is given no slope, since the cell folds the bands of a smaller one.", "The moments are too weak for a slope, at 0.045 μB per atom. From the squeezed cell to the stretched one, the integral of the spin density's size is 0.045, 0.045 and 0.045 μB per atom."]}, "run_times": {"this_property": ["r²SCAN relaxation in a fixed cell, 5 runs (130 atoms, 16 k-points, spin-polarised): from 85 s (1 step) to 2.7 min (3 steps) on 16 vCPUs (AMD EPYC), summing to 9.4 min.", "r²SCAN single point with band energies, 3 runs (130 atoms, 16 k-points, bands at 9 k-points, spin-polarised): 1.7 to 2.1 min each on 16 vCPUs (AMD EPYC), summing to 5.8 min.", "Together these used 4.1 vCPU-hours."]}}